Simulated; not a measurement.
{"material": "TiAl on ZnSe(001)", "family": "semiconductors under one contact", "design": {"semiconductor": "ZnSe", "face": "(001)", "contact": "TiAl"}, "name": "TiAl on ZnSe(001)", "semiconductor": "ZnSe", "semiconductor_face": "(001)", "contact": "TiAl", "contact_structure": "L1₀", "contact_space_group": "P4/mmm", "spin": "none, so any magnetic order is left out", "terminating_element": null, "segregated_element": null, "method": "Periodic cells of alternating semiconductor and contact, each with two interfaces and its own orientation of the contact, which takes the strain. The learned potential PET-MAD chose each cell's endings and arrangement. Our DFT code then relaxed all but the semiconductor's middle in r²SCAN (PAW, 480 eV). A barrier joins r²SCAN's Fermi level to the bulk's HSE06 band edges through the electrostatic potential in that middle, with spin–orbit coupling in the valence edge. It and the interface energy are means of the cell's two interfaces. The interface energy is against the bulk semiconductor and the strained contact, whose strain energy is the learned potential's, at the chemical potentials given, which are in the middle of any range that is left free, and against the pure element for any added atoms. That with no reservoir has each cell at the potentials that favour it least, of those that the two crystals allow. A relaxation has settled once its forces are under 0.12 eV/Å and the next step promises under 0.03 eV, or once they are under 0.35 eV/Å and two steps have gained under 0.03 eV.", "check_against_measurements": {"summary": "The calculated electron barriers were compared with 84 published values, for cleanly laid metals and a few silicides on 16 semiconductors, and their difference between two semiconductors under one contact was 0.42 eV off (root mean square), or 0.38 eV without two partly finished cases. Diamond, SiC, GaN and ZnO were then set aside, as their barriers had been 0.6 to 1.2 eV off in separate checks of changing the contact, and on the other eleven it was 0.30 eV off, against 0.58 eV for predicting none, with barriers that were 0.16 eV too low on average, and nearly 0.4 eV on ZnS, ZnTe and CdTe. The difference between two contacts on one III–V crystal was worse than predicting none, and so was that between two nitrides or other such compounds on Si or Ge. On Ge, counting a later comparison, six of the seven contacts that were calculated under 0.35 eV measure 0.49 to 0.60. The ordered alloys, InAs, GaSb, AlSb, AlP, BP, BAs, BeTe, CdSe, the polar faces of CdS, compound contacts on any of these but Si and Ge, hole barriers, interface energies and the effect of changing the face are unchecked.", "properties": {"electron barrier": {"bar": "missed, with an error in a change of 0.42 eV, against a bar of 0.40 and 1.50 for predicting no change, once two partly finished cases are counted", "least_change_taken_as_resolved": "0.45 eV"}}, "failed": {"a barrier's change between two contacts on one III–V crystal": "an error in a change of 0.22 eV, against a bar of 0.40 and 0.17 for predicting no change", "a barrier's change between two nitrides or other such compounds on Si or Ge": "an error in a change of 0.36 eV, against a bar of 0.40 and 0.26 for predicting no change"}}, "notes": ["every interface is clean and at 0 K; the search lets the outer 3 to 4 Å of each crystal mix, which for a reactive metal can take up most or all of the contact, as that may be only 11 Å thick", "the search is short and can miss the lowest arrangement, and the barriers have no image lowering or band bending", "the k-mesh is shifted to leave out the zone's centre, so states at a band's very edge aren't sampled; a negative barrier means that the Fermi level lies in the band, and its size is rough", "VASP supplied the band edges' small steps from the k-mesh to the true extrema, and the spin–orbit shift"], "caution": "Some of these results are doubtful; see the notes after them.", "electron_barrier_eV": 1.09, "hole_barrier_eV": 1.2, "hse06_band_gap_eV": 2.29, "interface_energy_J_per_m2": 0.31, "interface_energy_with_no_reservoir_J_per_m2": 1.3, "values_are": "means over the cells", "cells_without_a_result": 0, "barrier_standard_error_eV": 0.27, "barrier_standard_error_is": "from these cells' scatter", "chemical_potentials_against_the_elements_eV": {"Zn": -0.85, "Se": -0.85, "Ti": -0.45, "Al": -0.45}, "cells": [{"contact_face": "(001)", "contact_strains_percent": [0.8, 0.8], "area_angstrom2": 64.2, "formula": "Al24Se37Ti32Zn29", "electron_barrier_eV": 1.47, "hole_barrier_eV": 0.82, "interface_energy_J_per_m2": 0.08, "rough_electron_barriers_at_the_semiconductors_upper_and_lower_faces_from_the_field_in_its_middle_eV": [0.78, 2.16], "k_mesh": [4, 4, 1], "largest_force_eV_per_angstrom": 0.064, "relaxation_settled": true, "thickest_mixed_layer_angstrom": 0.0, "contact_atoms": 56, "contact_atoms_over_3.6_angstrom_from_the_semiconductors": 39, "structure_from_the_learned_potential": {"lattice_angstrom": [[8.015, 0.0, 0.0], [0.0, 8.015, 0.0], [-0.11, 0.126, 38.478]], "species": ["Al", "Al", "Al", "Al", "Al", "Al", "Al", "Al", "Ti", "Ti", "Ti", "Ti", "Ti", "Ti", "Ti", "Ti", "Se", "Se", "Se", "Se", "Zn", "Zn", "Se", "Se", "Se", "Se", "Zn", "Zn", "Zn", "Zn", "Se", "Se", "Se", "Se", "Zn", "Zn", "Zn", "Zn", "Se", "Se", "Se", "Se", "Zn", "Zn", "Zn", "Zn", "Se", "Se", "Se", "Se", "Zn", "Zn", "Zn", "Zn", "Se", "Se", "Se", "Se", "Zn", "Zn", "Zn", "Zn", "Se", "Se", "Se", "Se", "Zn", "Zn", "Zn", "Zn", "Se", "Se", "Se", "Se", "Zn", "Zn", "Zn", "Se", "Se", "Se", "Se", "Se", "Ti", "Ti", "Ti", "Ti", "Ti", "Ti", "Ti", "Ti", "Al", "Al", "Al", "Al", "Al", "Al", "Al", "Al", "Ti", "Ti", "Ti", "Ti", "Ti", "Ti", "Ti", "Ti", "Al", "Al", "Al", "Al", "Al", "Al", "Al", "Al", "Ti", "Ti", "Ti", "Ti", "Ti", "Ti", "Ti", "Ti"], "cartesian_positions_angstrom": [[0.015, 1.996, -15.053], [4.023, 1.996, -15.053], [0.015, 6.002, -15.046], [4.023, 6.002, -15.046], [2.02, 3.998, -15.006], [6.028, 3.998, -15.007], [6.027, 8.008, -15.006], [2.02, 8.008, -15.005], [2.02, 6.002, -13.029], [6.027, 6.002, -13.028], [0.017, 4.002, -13.021], [4.025, 4.002, -13.021], [0.017, 8.001, -13.022], [4.025, 8.001, -13.022], [6.027, 1.995, -13.017], [2.02, 1.995, -13.018], [4.021, 1.994, -11.407], [0.014, 1.994, -11.407], [4.021, 6.001, -11.342], [0.014, 6.002, -11.342], [2.005, 6.012, -9.042], [6.013, 6.012, -9.041], [2.002, 0.215, -8.533], [6.01, 0.214, -8.533], [2.005, 3.794, -8.532], [6.013, 3.794, -8.532], [4.006, 8.042, -7.109], [8.014, 8.042, -7.109], [0.002, 3.979, -7.108], [4.009, 3.979, -7.108], [4.006, 6.01, -5.672], [4.007, 2.003, -5.63], [-0.001, 6.01, -5.672], [-0.0, 2.003, -5.63], [6.011, 2.004, -4.25], [6.011, 6.011, -4.25], [2.004, 2.004, -4.25], [2.004, 6.011, -4.25], [6.011, 4.007, -2.834], [6.011, 8.014, -2.834], [2.004, 4.007, -2.834], [2.004, 8.014, -2.834], [0.0, 8.014, -1.417], [0.0, 4.007, -1.417], [4.007, 8.014, -1.417], [4.007, 4.007, -1.417], [0.0, 2.004, 0.0], [0.0, 6.011, 0.0], [4.007, 2.004, 0.0], [4.007, 6.011, 0.0], [2.004, 6.011, 1.417], [2.004, 2.004, 1.417], [6.011, 6.011, 1.417], [6.011, 2.004, 1.417], [2.004, 8.014, 2.834], [2.004, 4.007, 2.834], [6.011, 8.014, 2.834], [6.011, 4.007, 2.834], [4.007, 4.007, 4.25], [4.007, 8.014, 4.25], [0.0, 4.007, 4.25], [0.0, 0.0, 4.25], [3.987, 6.013, 5.685], [3.979, 2.002, 5.675], [0.006, 6.015, 5.678], [0.012, 1.997, 5.663], [6.003, 2.049, 7.035], [6.0, 5.94, 7.07], [1.988, 2.14, 7.111], [1.995, 5.899, 7.117], [1.952, 0.02, 8.436], [6.243, 3.976, 8.463], [5.968, 8.02, 8.533], [1.872, 4.017, 8.682], [4.094, 3.877, 9.311], [3.916, 0.041, 9.798], [-0.007, 0.083, 9.825], [3.722, 1.893, 11.561], [3.7, 6.347, 11.623], [0.094, 1.869, 11.615], [0.106, 6.357, 11.646], [5.895, 4.138, 11.768], [7.958, 4.117, 13.238], [5.912, 2.092, 13.273], [5.913, 6.16, 13.291], [3.872, 4.124, 13.275], [1.914, 2.079, 13.385], [1.907, 6.174, 13.42], [3.896, 0.123, 13.426], [7.946, 0.121, 13.452], [1.903, 4.122, 15.315], [5.92, 4.125, 15.334], [5.914, 0.122, 15.332], [7.896, 2.167, 15.348], [3.938, 2.16, 15.346], [3.94, 6.096, 15.352], [7.893, 6.086, 15.354], [1.917, 0.127, 15.374], [1.91, 6.119, 17.359], [7.92, 4.124, 17.4], [1.911, 2.132, 17.365], [7.914, 0.119, 17.358], [5.919, 6.122, 17.389], [3.915, 4.124, 17.391], [5.918, 2.127, 17.391], [3.923, 0.119, 17.358], [3.909, 6.135, 19.392], [1.911, 4.128, 19.395], [3.909, 2.117, 19.391], [1.91, 0.117, 19.385], [7.926, 6.136, 19.393], [5.916, 4.127, 19.402], [7.925, 2.115, 19.392], [5.917, 0.117, 19.392], [1.911, 6.13, 21.418], [7.923, 4.126, 21.41], [1.911, 2.119, 21.409], [7.923, 0.116, 21.414], [5.918, 6.13, 21.415], [3.913, 4.126, 21.411], [5.918, 2.119, 21.406], [3.913, 0.116, 21.414]]}, "structure_relaxed_in_r2scan": {"lattice_angstrom": [[8.015, 0.0, 0.0], [0.0, 8.015, 0.0], [-0.108, 0.124, 38.449]], "species": ["Al", "Al", "Al", "Al", "Al", "Al", "Al", "Al", "Ti", "Ti", "Ti", "Ti", "Ti", "Ti", "Ti", "Ti", "Se", "Se", "Se", "Se", "Zn", "Zn", "Se", "Se", "Se", "Se", "Zn", "Zn", "Zn", "Zn", "Se", "Se", "Se", "Se", "Zn", "Zn", "Zn", "Zn", "Se", "Se", "Se", "Se", "Zn", "Zn", "Zn", "Zn", "Se", "Se", "Se", "Se", "Zn", "Zn", "Zn", "Zn", "Se", "Se", "Se", "Se", "Zn", "Zn", "Zn", "Zn", "Se", "Se", "Se", "Se", "Zn", "Zn", "Zn", "Zn", "Se", "Se", "Se", "Se", "Zn", "Zn", "Zn", "Se", "Se", "Se", "Se", "Se", "Ti", "Ti", "Ti", "Ti", "Ti", "Ti", "Ti", "Ti", "Al", "Al", "Al", "Al", "Al", "Al", "Al", "Al", "Ti", "Ti", "Ti", "Ti", "Ti", "Ti", "Ti", "Ti", "Al", "Al", "Al", "Al", "Al", "Al", "Al", "Al", "Ti", "Ti", "Ti", "Ti", "Ti", "Ti", "Ti", "Ti"], "cartesian_positions_angstrom": [[0.012, 2.001, -15.039], [4.027, 2.001, -15.039], [0.012, 5.998, -15.036], [4.027, 5.998, -15.036], [2.019, 3.987, -15.002], [6.027, 3.988, -15.006], [6.028, 8.018, -15.003], [2.019, 8.018, -15.003], [2.019, 6.003, -13.062], [6.027, 6.001, -13.053], [0.014, 4.013, -13.026], [4.026, 4.013, -13.029], [0.017, 7.993, -13.036], [4.022, 7.993, -13.038], [6.026, 1.998, -13.009], [2.019, 1.995, -13.017], [4.02, 1.993, -11.38], [0.017, 1.993, -11.378], [4.021, 6.007, -11.322], [0.018, 6.007, -11.321], [2.002, 6.007, -8.998], [6.009, 6.007, -8.996], [2.005, 0.224, -8.544], [6.012, 0.224, -8.544], [2.005, 3.776, -8.544], [6.012, 3.776, -8.544], [4.008, 8.047, -7.101], [8.016, 8.047, -7.101], [0.002, 3.971, -7.101], [4.008, 3.971, -7.101], [4.008, 6.009, -5.68], [4.008, 2.002, -5.63], [0.0, 6.009, -5.681], [0.0, 2.002, -5.63], [6.011, 2.004, -4.25], [6.011, 6.011, -4.25], [2.004, 2.004, -4.25], [2.004, 6.011, -4.25], [6.011, 4.007, -2.834], [6.011, 8.014, -2.834], [2.004, 4.007, -2.834], [2.004, 8.014, -2.834], [0.0, 8.014, -1.417], [0.0, 4.007, -1.417], [4.007, 8.014, -1.417], [4.007, 4.007, -1.417], [0.0, 2.004, 0.0], [0.0, 6.011, 0.0], [4.007, 2.004, 0.0], [4.007, 6.011, 0.0], [2.004, 6.011, 1.417], [2.004, 2.004, 1.417], [6.011, 6.011, 1.417], [6.011, 2.004, 1.417], [2.004, 8.014, 2.834], [2.004, 4.007, 2.834], [6.011, 8.014, 2.834], [6.011, 4.007, 2.834], [4.007, 4.007, 4.25], [4.007, 8.014, 4.25], [0.0, 4.007, 4.25], [0.0, 0.0, 4.25], [3.99, 6.011, 5.695], [3.985, 2.007, 5.687], [-0.001, 6.018, 5.674], [0.002, 1.999, 5.662], [6.01, 2.051, 7.042], [6.008, 5.955, 7.065], [1.977, 2.13, 7.092], [1.982, 5.91, 7.1], [1.961, 0.022, 8.433], [6.254, 3.994, 8.494], [5.97, 8.026, 8.54], [1.808, 4.02, 8.66], [4.049, 3.959, 9.07], [3.916, 0.057, 9.828], [0.005, 0.076, 9.836], [3.733, 1.868, 11.593], [3.72, 6.344, 11.637], [0.098, 1.846, 11.631], [0.107, 6.366, 11.659], [5.931, 4.123, 11.816], [7.967, 4.116, 13.316], [5.919, 2.085, 13.331], [5.919, 6.154, 13.346], [3.882, 4.118, 13.321], [1.916, 2.083, 13.414], [1.913, 6.154, 13.447], [3.91, 0.115, 13.47], [7.932, 0.113, 13.497], [1.913, 4.116, 15.34], [5.92, 4.118, 15.357], [5.915, 0.116, 15.358], [7.906, 2.154, 15.366], [3.935, 2.148, 15.363], [3.936, 6.093, 15.367], [7.903, 6.086, 15.37], [1.918, 0.118, 15.383], [1.912, 6.115, 17.354], [7.93, 4.121, 17.405], [1.913, 2.128, 17.364], [7.916, 0.114, 17.349], [5.919, 6.128, 17.392], [3.908, 4.121, 17.401], [5.918, 2.115, 17.4], [3.923, 0.114, 17.347], [3.906, 6.137, 19.393], [1.913, 4.128, 19.394], [3.907, 2.108, 19.392], [1.912, 0.109, 19.381], [7.932, 6.138, 19.393], [5.917, 4.127, 19.39], [7.931, 2.108, 19.391], [5.918, 0.11, 19.39], [1.911, 6.13, 21.427], [7.925, 4.12, 21.391], [1.911, 2.116, 21.4], [7.924, 0.118, 21.413], [5.918, 6.131, 21.408], [3.912, 4.121, 21.394], [5.918, 2.115, 21.382], [3.913, 0.118, 21.416]]}}, {"contact_face": "(001)", "contact_strains_percent": [0.8, 0.8], "area_angstrom2": 80.3, "formula": "Al30Se48Ti40Zn40", "electron_barrier_eV": 1.23, "hole_barrier_eV": 1.06, "interface_energy_J_per_m2": 0.36, "rough_electron_barriers_at_the_semiconductors_upper_and_lower_faces_from_the_field_in_its_middle_eV": [1.34, 1.12], "k_mesh": [4, 4, 1], "largest_force_eV_per_angstrom": 0.063, "relaxation_settled": true, "thickest_mixed_layer_angstrom": 0.0, "contact_atoms": 70, "contact_atoms_over_3.6_angstrom_from_the_semiconductors": 50, "structure_from_the_learned_potential": {"lattice_angstrom": [[4.007, 8.015, 0.0], [-8.015, 4.007, 0.0], [0.51, 3.516, 38.939]], "species": ["Al", "Al", "Al", "Al", "Al", "Al", "Al", "Al", "Al", "Al", "Ti", "Ti", "Ti", "Ti", "Ti", "Ti", "Ti", "Ti", "Ti", "Ti", "Se", "Se", "Se", "Se", "Se", "Se", "Zn", "Se", "Zn", "Zn", "Zn", "Zn", "Se", "Se", "Se", "Se", "Se", "Zn", "Zn", "Zn", "Zn", "Zn", "Se", "Se", "Se", "Se", "Se", "Zn", "Zn", "Zn", "Zn", "Zn", "Se", "Se", "Se", "Se", "Se", "Zn", "Zn", "Zn", "Zn", "Zn", "Se", "Se", "Se", "Se", "Se", "Zn", "Zn", "Zn", "Zn", "Zn", "Se", "Se", "Se", "Se", "Se", "Zn", "Zn", "Zn", "Zn", "Zn", "Se", "Se", "Se", "Se", "Se", "Zn", "Zn", "Zn", "Zn", "Zn", "Se", "Se", "Se", "Se", "Se", "Zn", "Zn", "Zn", "Zn", "Zn", "Se", "Se", "Se", "Se", "Se", "Se", "Ti", "Ti", "Ti", "Ti", "Ti", "Ti", "Ti", "Ti", "Ti", "Ti", "Al", "Al", "Al", "Al", "Al", "Al", "Al", "Al", "Al", "Al", "Ti", "Ti", "Ti", "Ti", "Ti", "Ti", "Ti", "Ti", "Ti", "Ti", "Al", "Al", "Al", "Al", "Al", "Al", "Al", "Al", "Al", "Al", "Ti", "Ti", "Ti", "Ti", "Ti", "Ti", "Ti", "Ti", "Ti", "Ti"], "cartesian_positions_angstrom": [[-0.576, 4.054, -15.689], [-3.464, 4.498, -15.646], [0.15, 9.735, -15.641], [-0.184, 6.921, -15.636], [-3.032, 7.381, -15.62], [-5.793, 7.671, -15.61], [-0.986, 1.254, -15.598], [2.646, 6.45, -15.584], [-2.629, 10.129, -15.551], [-6.254, 4.867, -15.515], [-1.792, 5.721, -13.829], [-2.224, 2.936, -13.746], [1.351, 8.122, -13.714], [0.962, 5.214, -13.663], [-4.556, 6.04, -13.599], [-1.335, 8.558, -13.542], [0.5, 2.47, -13.532], [-4.955, 3.312, -13.494], [-3.937, 11.717, -13.395], [-4.164, 8.844, -13.37], [-0.816, 4.279, -12.019], [-5.763, 7.443, -11.968], [2.111, 6.575, -11.926], [-2.615, 7.063, -11.917], [-2.558, 10.232, -11.864], [0.57, 9.663, -11.865], [-3.326, 4.572, -11.586], [0.031, 1.199, -11.326], [-5.638, 4.965, -10.796], [-1.838, 1.878, -9.799], [1.977, 6.004, -9.527], [-2.057, 9.927, -9.412], [-2.05, 4.023, -8.75], [-1.997, 7.806, -8.516], [-6.005, 7.899, -8.564], [-5.94, 4.07, -8.468], [1.957, 8.023, -8.314], [-0.029, 4.037, -7.236], [-4.016, 8.006, -7.121], [-3.857, 3.981, -7.124], [-7.984, 4.038, -7.002], [-0.154, 8.02, -6.974], [0.0, 10.044, -5.642], [-4.001, 5.989, -5.688], [-3.996, 10.012, -5.668], [-0.004, 2.068, -5.689], [-0.018, 5.963, -5.67], [2.004, 6.011, -4.25], [-2.004, 2.004, -4.25], [-2.004, 6.011, -4.25], [-2.004, 10.018, -4.25], [-6.011, 6.011, -4.25], [2.004, 8.014, -2.834], [-2.004, 4.007, -2.834], [-2.004, 8.014, -2.834], [-6.011, 4.007, -2.834], [-6.011, 8.014, -2.834], [-4.007, 8.014, -1.417], [0.0, 0.0, -1.417], [0.0, 4.007, -1.417], [0.0, 8.014, -1.417], [-4.007, 4.007, -1.417], [-4.007, 10.018, 0.0], [0.0, 2.004, 0.0], [0.0, 6.011, 0.0], [0.0, 10.018, 0.0], [-4.007, 6.011, 0.0], [-2.004, 6.011, 1.417], [-2.004, 10.018, 1.417], [-6.011, 6.011, 1.417], [2.004, 6.011, 1.417], [-2.004, 2.004, 1.417], [-2.004, 8.014, 2.834], [-6.011, 4.007, 2.834], [-6.011, 8.014, 2.834], [2.004, 8.014, 2.834], [-2.004, 4.007, 2.834], [0.0, 4.007, 4.25], [0.0, 8.014, 4.25], [-4.007, 4.007, 4.25], [-4.007, 8.014, 4.25], [0.0, 0.0, 4.25], [0.008, 6.022, 5.663], [-0.051, 10.021, 5.646], [-4.102, 5.999, 5.706], [-4.022, 10.017, 5.65], [0.084, 1.998, 5.67], [-1.999, 2.05, 6.96], [-2.054, 5.909, 7.01], [-2.048, 10.012, 7.077], [2.014, 6.03, 7.138], [-6.06, 6.079, 7.304], [2.199, 8.106, 8.38], [-1.697, 3.986, 8.383], [-2.188, 7.991, 8.496], [-5.876, 8.101, 8.623], [-6.046, 3.852, 8.698], [0.053, 7.915, 9.131], [-3.775, 3.988, 9.368], [-3.079, 8.311, 10.879], [-5.726, 8.303, 11.028], [-2.578, 10.868, 11.034], [-3.306, 5.744, 11.351], [-3.534, 2.543, 11.5], [2.864, 7.309, 11.519], [-6.468, 5.631, 11.586], [-0.356, 4.408, 11.582], [-0.286, 7.578, 11.597], [-1.322, 9.335, 13.107], [-4.892, 4.158, 13.15], [-4.083, 9.603, 13.133], [-4.543, 6.89, 13.17], [1.468, 8.793, 13.178], [1.136, 5.968, 13.184], [-1.689, 6.309, 13.196], [-2.079, 3.589, 13.273], [-7.745, 4.371, 13.354], [0.697, 3.148, 13.407], [-2.873, 8.023, 15.162], [-0.109, 7.623, 15.218], [-2.477, 10.806, 15.208], [-3.739, 2.41, 15.221], [-3.312, 5.226, 15.233], [-5.676, 8.435, 15.236], [2.669, 7.181, 15.249], [-0.962, 1.965, 15.25], [-0.491, 4.834, 15.277], [-6.071, 5.589, 15.282], [-1.702, 6.424, 17.262], [-2.112, 3.601, 17.259], [1.48, 8.808, 17.281], [1.107, 6.007, 17.282], [-4.488, 6.82, 17.265], [-4.901, 4.002, 17.278], [-1.307, 9.216, 17.261], [0.705, 3.196, 17.237], [-7.721, 4.384, 17.242], [-4.092, 9.603, 17.26], [-0.106, 7.61, 19.296], [-0.506, 4.796, 19.279], [-0.902, 1.999, 19.27], [2.709, 7.202, 19.278], [-2.899, 8.018, 19.295], [-3.297, 5.21, 19.286], [-3.704, 2.401, 19.293], [-5.708, 8.405, 19.272], [-6.113, 5.61, 19.263], [-2.503, 10.812, 19.282], [-1.71, 6.403, 21.31], [-2.09, 3.594, 21.318], [1.529, 8.794, 21.3], [1.109, 5.966, 21.287], [-4.535, 6.82, 21.296], [-4.914, 4.026, 21.285], [-1.3, 9.231, 21.325], [0.706, 3.184, 21.296], [-7.702, 4.413, 21.272], [-4.116, 9.619, 21.31]]}, "structure_relaxed_in_r2scan": {"lattice_angstrom": [[4.007, 8.015, 0.0], [-8.015, 4.007, 0.0], [0.516, 3.521, 38.876]], "species": ["Al", "Al", "Al", "Al", "Al", "Al", "Al", "Al", "Al", "Al", "Ti", "Ti", "Ti", "Ti", "Ti", "Ti", "Ti", "Ti", "Ti", "Ti", "Se", "Se", "Se", "Se", "Se", "Se", "Zn", "Se", "Zn", "Zn", "Zn", "Zn", "Se", "Se", "Se", "Se", "Se", "Zn", "Zn", "Zn", "Zn", "Zn", "Se", "Se", "Se", "Se", "Se", "Zn", "Zn", "Zn", "Zn", "Zn", "Se", "Se", "Se", "Se", "Se", "Zn", "Zn", "Zn", "Zn", "Zn", "Se", "Se", "Se", "Se", "Se", "Zn", "Zn", "Zn", "Zn", "Zn", "Se", "Se", "Se", "Se", "Se", "Zn", "Zn", "Zn", "Zn", "Zn", "Se", "Se", "Se", "Se", "Se", "Zn", "Zn", "Zn", "Zn", "Zn", "Se", "Se", "Se", "Se", "Se", "Zn", "Zn", "Zn", "Zn", "Zn", "Se", "Se", "Se", "Se", "Se", "Se", "Ti", "Ti", "Ti", "Ti", "Ti", "Ti", "Ti", "Ti", "Ti", "Ti", "Al", "Al", "Al", "Al", "Al", "Al", "Al", "Al", "Al", "Al", "Ti", "Ti", "Ti", "Ti", "Ti", "Ti", "Ti", "Ti", "Ti", "Ti", "Al", "Al", "Al", "Al", "Al", "Al", "Al", "Al", "Al", "Al", "Ti", "Ti", "Ti", "Ti", "Ti", "Ti", "Ti", "Ti", "Ti", "Ti"], "cartesian_positions_angstrom": [[-0.576, 4.058, -15.665], [-3.463, 4.498, -15.636], [0.143, 9.737, -15.624], [-0.196, 6.925, -15.609], [-3.052, 7.377, -15.6], [-5.797, 7.678, -15.585], [-0.993, 1.267, -15.584], [2.635, 6.455, -15.559], [-2.639, 10.12, -15.54], [-6.242, 4.872, -15.507], [-1.802, 5.717, -13.828], [-2.222, 2.948, -13.754], [1.342, 8.148, -13.71], [0.954, 5.213, -13.675], [-4.542, 6.039, -13.586], [-1.366, 8.56, -13.566], [0.498, 2.47, -13.545], [-4.941, 3.316, -13.486], [-3.93, 11.72, -13.432], [-4.177, 8.846, -13.364], [-0.811, 4.261, -12.006], [-5.776, 7.491, -11.985], [2.105, 6.605, -11.926], [-2.642, 7.069, -11.906], [-2.559, 10.217, -11.862], [0.58, 9.681, -11.852], [-3.293, 4.567, -11.568], [0.045, 1.191, -11.324], [-5.621, 4.934, -10.867], [-1.796, 1.89, -9.789], [1.976, 6.008, -9.528], [-2.059, 9.929, -9.394], [-2.052, 4.031, -8.742], [-2.005, 7.796, -8.521], [-6.008, 7.892, -8.574], [-5.929, 4.084, -8.492], [1.953, 8.027, -8.308], [-0.027, 4.037, -7.228], [-4.021, 8.004, -7.119], [-3.862, 3.983, -7.119], [-7.972, 4.035, -7.002], [-0.168, 8.021, -6.968], [-0.0, 10.045, -5.643], [-4.001, 5.993, -5.683], [-3.995, 10.008, -5.671], [-0.002, 2.065, -5.69], [-0.015, 5.965, -5.67], [2.004, 6.011, -4.25], [-2.004, 2.004, -4.25], [-2.004, 6.011, -4.25], [-2.004, 10.018, -4.25], [-6.011, 6.011, -4.25], [2.004, 8.014, -2.834], [-2.004, 4.007, -2.834], [-2.004, 8.014, -2.834], [-6.011, 4.007, -2.834], [-6.011, 8.014, -2.834], [-4.007, 8.014, -1.417], [0.0, 0.0, -1.417], [0.0, 4.007, -1.417], [0.0, 8.014, -1.417], [-4.007, 4.007, -1.417], [-4.007, 10.018, 0.0], [0.0, 2.004, 0.0], [0.0, 6.011, 0.0], [0.0, 10.018, 0.0], [-4.007, 6.011, 0.0], [-2.004, 6.011, 1.417], [-2.004, 10.018, 1.417], [-6.011, 6.011, 1.417], [2.004, 6.011, 1.417], [-2.004, 2.004, 1.417], [-2.004, 8.014, 2.834], [-6.011, 4.007, 2.834], [-6.011, 8.014, 2.834], [2.004, 8.014, 2.834], [-2.004, 4.007, 2.834], [0.0, 4.007, 4.25], [0.0, 8.014, 4.25], [-4.007, 4.007, 4.25], [-4.007, 8.014, 4.25], [0.0, 0.0, 4.25], [0.009, 6.021, 5.664], [-0.053, 10.016, 5.652], [-4.099, 5.995, 5.705], [-4.022, 10.013, 5.65], [0.082, 1.995, 5.665], [-1.998, 2.031, 6.956], [-2.053, 5.894, 7.004], [-2.052, 10.002, 7.085], [2.016, 6.014, 7.133], [-6.057, 6.073, 7.295], [2.2, 8.087, 8.39], [-1.683, 3.967, 8.379], [-2.219, 7.971, 8.52], [-5.887, 8.087, 8.626], [-6.061, 3.832, 8.716], [0.034, 7.912, 9.096], [-3.78, 3.958, 9.325], [-3.035, 8.268, 10.942], [-5.692, 8.287, 11.017], [-2.591, 10.848, 11.06], [-3.291, 5.742, 11.352], [-3.548, 2.579, 11.524], [2.833, 7.278, 11.535], [-6.458, 5.596, 11.58], [-0.316, 4.429, 11.554], [-0.293, 7.61, 11.596], [-1.317, 9.352, 13.136], [-4.885, 4.173, 13.166], [-4.074, 9.601, 13.156], [-4.555, 6.897, 13.19], [1.443, 8.807, 13.183], [1.116, 5.966, 13.178], [-1.704, 6.348, 13.213], [-2.06, 3.635, 13.28], [-7.737, 4.357, 13.358], [0.715, 3.145, 13.4], [-2.874, 8.03, 15.184], [-0.101, 7.626, 15.216], [-2.476, 10.822, 15.226], [-3.728, 2.421, 15.225], [-3.306, 5.234, 15.242], [-5.689, 8.451, 15.239], [2.663, 7.193, 15.245], [-0.96, 1.965, 15.226], [-0.494, 4.851, 15.264], [-6.076, 5.593, 15.284], [-1.707, 6.433, 17.242], [-2.108, 3.603, 17.235], [1.481, 8.82, 17.272], [1.103, 6.016, 17.274], [-4.491, 6.835, 17.252], [-4.896, 4.017, 17.267], [-1.306, 9.226, 17.249], [0.699, 3.206, 17.225], [-7.724, 4.396, 17.246], [-4.093, 9.615, 17.248], [-0.112, 7.622, 19.278], [-0.508, 4.801, 19.262], [-0.904, 2.018, 19.26], [2.703, 7.212, 19.265], [-2.902, 8.023, 19.275], [-3.293, 5.216, 19.267], [-3.702, 2.41, 19.277], [-5.711, 8.413, 19.255], [-6.113, 5.622, 19.251], [-2.499, 10.815, 19.266], [-1.709, 6.408, 21.293], [-2.089, 3.607, 21.307], [1.524, 8.815, 21.288], [1.112, 5.975, 21.258], [-4.532, 6.83, 21.269], [-4.914, 4.034, 21.269], [-1.305, 9.24, 21.298], [0.708, 3.197, 21.286], [-7.709, 4.419, 21.232], [-4.125, 9.621, 21.288]]}}, {"contact_face": "(100)", "contact_strains_percent": [0.8, -1.4], "area_angstrom2": 64.2, "formula": "Al27Se37Ti27Zn32", "electron_barrier_eV": 0.58, "hole_barrier_eV": 1.72, "interface_energy_J_per_m2": 0.48, "rough_electron_barriers_at_the_semiconductors_upper_and_lower_faces_from_the_field_in_its_middle_eV": [0.85, 0.3], "k_mesh": [4, 4, 1], "largest_force_eV_per_angstrom": 0.115, "relaxation_settled": true, "thickest_mixed_layer_angstrom": 0.4, "contact_atoms": 54, "contact_atoms_over_3.6_angstrom_from_the_semiconductors": 32, "structure_from_the_learned_potential": {"lattice_angstrom": [[8.015, 0.0, 0.0], [0.0, 8.015, 0.0], [-4.015, -4.013, 38.389]], "species": ["Al", "Al", "Ti", "Ti", "Al", "Al", "Ti", "Ti", "Se", "Al", "Al", "Al", "Ti", "Ti", "Ti", "Ti", "Se", "Se", "Se", "Se", "Zn", "Zn", "Zn", "Zn", "Se", "Se", "Se", "Se", "Zn", "Zn", "Zn", "Zn", "Se", "Se", "Se", "Se", "Zn", "Zn", "Zn", "Zn", "Se", "Se", "Se", "Se", "Zn", "Zn", "Zn", "Zn", "Se", "Se", "Se", "Se", "Zn", "Zn", "Zn", "Zn", "Se", "Se", "Se", "Se", "Zn", "Zn", "Zn", "Zn", "Se", "Se", "Se", "Se", "Zn", "Zn", "Zn", "Zn", "Se", "Se", "Se", "Se", "Zn", "Zn", "Zn", "Se", "Se", "Se", "Se", "Ti", "Ti", "Ti", "Al", "Al", "Al", "Al", "Zn", "Ti", "Ti", "Ti", "Ti", "Al", "Al", "Al", "Al", "Al", "Al", "Al", "Al", "Ti", "Ti", "Ti", "Ti", "Al", "Al", "Al", "Al", "Ti", "Ti", "Ti", "Ti", "Al", "Al", "Al", "Al", "Ti", "Ti", "Ti", "Ti"], "cartesian_positions_angstrom": [[7.938, 2.004, -15.435], [4.097, 2.004, -15.432], [2.012, 4.048, -15.341], [2.013, 7.972, -15.342], [4.019, 6.009, -15.328], [8.017, 6.009, -15.331], [6.018, 4.031, -15.247], [6.02, 7.992, -15.246], [2.008, 2.004, -13.709], [2.009, 6.012, -13.503], [6.016, 2.004, -13.466], [6.018, 6.011, -13.456], [0.076, 0.088, -13.247], [3.952, 0.084, -13.244], [0.072, 3.919, -13.246], [3.954, 3.925, -13.243], [8.007, 6.01, -11.505], [4.02, 6.012, -11.5], [4.126, 2.007, -11.338], [7.903, 2.004, -11.335], [2.008, 2.006, -9.993], [2.007, 6.012, -9.906], [6.014, 6.011, -9.896], [6.014, 2.004, -9.8], [2.005, 3.998, -8.562], [2.005, 0.013, -8.563], [6.013, 7.985, -8.486], [6.012, 4.038, -8.484], [0.018, 8.008, -7.078], [0.018, 4.016, -7.078], [3.991, 4.016, -7.078], [3.992, 8.008, -7.078], [3.999, 6.012, -5.682], [4.003, 2.004, -5.695], [0.008, 6.012, -5.682], [0.004, 2.004, -5.694], [6.011, 2.004, -4.25], [6.011, 6.011, -4.25], [2.004, 2.004, -4.25], [2.004, 6.011, -4.25], [6.011, 4.007, -2.834], [6.011, 8.014, -2.834], [2.004, 4.007, -2.834], [2.004, 8.014, -2.834], [0.0, 8.014, -1.417], [0.0, 4.007, -1.417], [4.007, 8.014, -1.417], [4.007, 4.007, -1.417], [0.0, 2.004, 0.0], [0.0, 6.011, 0.0], [4.007, 2.004, 0.0], [4.007, 6.011, 0.0], [2.004, 6.011, 1.417], [2.004, 2.004, 1.417], [6.011, 6.011, 1.417], [6.011, 2.004, 1.417], [2.004, 8.014, 2.834], [2.004, 4.007, 2.834], [6.011, 8.014, 2.834], [6.011, 4.007, 2.834], [4.007, 4.007, 4.25], [4.007, 8.014, 4.25], [0.0, 4.007, 4.25], [0.0, 0.0, 4.25], [4.005, 6.01, 5.668], [4.004, 2.004, 5.668], [-0.002, 6.016, 5.68], [-0.002, 1.997, 5.68], [2.005, 6.13, 7.08], [2.004, 1.884, 7.081], [6.004, 1.886, 7.078], [6.006, 6.132, 7.079], [2.016, 4.006, 8.433], [5.994, 4.007, 8.434], [2.196, -0.001, 8.613], [5.806, 8.015, 8.611], [8.008, 0.008, 9.294], [-0.003, 4.011, 9.697], [4.004, 4.005, 9.797], [-0.002, 2.001, 11.349], [0.003, 6.005, 11.35], [4.006, 5.94, 11.371], [4.004, 2.07, 11.372], [4.002, 4.002, 13.031], [8.009, 3.999, 13.074], [8.007, 8.007, 13.092], [2.038, 6.018, 13.122], [5.968, 6.016, 13.124], [2.037, 1.98, 13.126], [5.966, 1.983, 13.127], [4.006, 8.008, 13.233], [2.024, 4.0, 14.986], [5.983, 4.001, 14.987], [2.031, 8.006, 15.017], [5.976, 8.006, 15.018], [8.009, 1.992, 15.09], [8.01, 6.007, 15.089], [4.003, 5.984, 15.134], [4.004, 2.015, 15.136], [6.01, 6.002, 17.054], [6.01, 1.997, 17.051], [1.999, 6.002, 17.054], [1.998, 1.997, 17.048], [4.004, 8.007, 17.107], [4.004, 4.001, 17.11], [-0.0, 8.007, 17.055], [-0.001, 4.001, 17.054], [4.003, 6.002, 19.066], [4.003, 1.998, 19.068], [0.001, 6.003, 19.048], [0.001, 1.997, 19.05], [1.996, 8.017, 19.061], [1.994, 3.992, 19.065], [6.017, 8.012, 19.06], [6.02, 3.997, 19.064], [2.001, 6.004, 21.051], [2.002, 1.997, 21.084], [6.012, 6.005, 21.03], [6.011, 1.996, 21.048], [-0.002, 8.008, 21.049], [-0.002, 4.002, 21.051], [4.011, 8.008, 21.05], [4.011, 4.003, 21.049]]}, "structure_relaxed_in_r2scan": {"lattice_angstrom": [[8.015, 0.0, 0.0], [0.0, 8.015, 0.0], [-4.006, -4.015, 38.374]], "species": ["Al", "Al", "Ti", "Ti", "Al", "Al", "Ti", "Ti", "Se", "Al", "Al", "Al", "Ti", "Ti", "Ti", "Ti", "Se", "Se", "Se", "Se", "Zn", "Zn", "Zn", "Zn", "Se", "Se", "Se", "Se", "Zn", "Zn", "Zn", "Zn", "Se", "Se", "Se", "Se", "Zn", "Zn", "Zn", "Zn", "Se", "Se", "Se", "Se", "Zn", "Zn", "Zn", "Zn", "Se", "Se", "Se", "Se", "Zn", "Zn", "Zn", "Zn", "Se", "Se", "Se", "Se", "Zn", "Zn", "Zn", "Zn", "Se", "Se", "Se", "Se", "Zn", "Zn", "Zn", "Zn", "Se", "Se", "Se", "Se", "Zn", "Zn", "Zn", "Se", "Se", "Se", "Se", "Ti", "Ti", "Ti", "Al", "Al", "Al", "Al", "Zn", "Ti", "Ti", "Ti", "Ti", "Al", "Al", "Al", "Al", "Al", "Al", "Al", "Al", "Ti", "Ti", "Ti", "Ti", "Al", "Al", "Al", "Al", "Ti", "Ti", "Ti", "Ti", "Al", "Al", "Al", "Al", "Ti", "Ti", "Ti", "Ti"], "cartesian_positions_angstrom": [[7.932, 2.006, -15.435], [4.078, 2.005, -15.437], [1.997, 4.059, -15.359], [1.995, 7.965, -15.359], [4.005, 6.012, -15.31], [8.004, 6.011, -15.311], [6.006, 4.049, -15.272], [6.007, 7.975, -15.272], [2.004, 2.005, -13.723], [2.0, 6.013, -13.51], [6.003, 2.005, -13.501], [6.003, 6.012, -13.444], [0.076, 0.14, -13.274], [3.92, 0.138, -13.28], [0.079, 3.868, -13.275], [3.919, 3.87, -13.278], [7.996, 6.01, -11.487], [4.022, 6.011, -11.486], [4.118, 2.004, -11.288], [7.902, 2.004, -11.287], [2.004, 2.004, -9.995], [2.0, 6.01, -9.93], [6.007, 6.01, -9.914], [6.009, 2.004, -9.789], [2.002, 4.002, -8.539], [2.002, 0.005, -8.541], [6.01, 7.979, -8.461], [6.01, 4.042, -8.46], [0.016, 8.005, -7.082], [0.016, 4.017, -7.08], [3.988, 4.017, -7.081], [3.988, 8.005, -7.082], [3.998, 6.011, -5.661], [4.002, 2.003, -5.677], [0.009, 6.011, -5.661], [0.005, 2.003, -5.677], [6.011, 2.004, -4.25], [6.011, 6.011, -4.25], [2.004, 2.004, -4.25], [2.004, 6.011, -4.25], [6.011, 4.007, -2.834], [6.011, 8.014, -2.834], [2.004, 4.007, -2.834], [2.004, 8.014, -2.834], [0.0, 8.014, -1.417], [0.0, 4.007, -1.417], [4.007, 8.014, -1.417], [4.007, 4.007, -1.417], [0.0, 2.004, 0.0], [0.0, 6.011, 0.0], [4.007, 2.004, 0.0], [4.007, 6.011, 0.0], [2.004, 6.011, 1.417], [2.004, 2.004, 1.417], [6.011, 6.011, 1.417], [6.011, 2.004, 1.417], [2.004, 8.014, 2.834], [2.004, 4.007, 2.834], [6.011, 8.014, 2.834], [6.011, 4.007, 2.834], [4.007, 4.007, 4.25], [4.007, 8.014, 4.25], [0.0, 4.007, 4.25], [0.0, 0.0, 4.25], [4.004, 6.011, 5.654], [4.004, 2.003, 5.654], [-0.003, 6.015, 5.664], [-0.003, 1.999, 5.664], [2.003, 6.123, 7.088], [2.004, 1.889, 7.088], [6.004, 1.889, 7.087], [6.005, 6.124, 7.088], [2.015, 4.005, 8.43], [5.989, 4.005, 8.43], [2.2, -0.002, 8.591], [5.805, 8.013, 8.591], [8.01, 0.004, 9.338], [-0.005, 4.005, 9.734], [4.002, 4.004, 9.84], [0.0, 1.973, 11.305], [-0.005, 6.029, 11.307], [4.002, 5.959, 11.363], [4.0, 2.046, 11.359], [3.999, 4.001, 13.013], [8.006, 4.003, 13.118], [8.001, 8.006, 13.145], [2.035, 6.018, 13.146], [5.962, 6.017, 13.151], [2.034, 1.984, 13.146], [5.961, 1.984, 13.145], [3.996, 8.009, 13.288], [2.027, 4.005, 14.996], [5.967, 3.999, 15.0], [2.019, 8.008, 15.034], [5.978, 8.01, 15.036], [8.005, 2.0, 15.078], [8.008, 6.002, 15.077], [3.997, 5.988, 15.127], [3.997, 2.015, 15.127], [6.003, 6.004, 17.055], [6.002, 1.999, 17.049], [1.995, 6.004, 17.054], [1.994, 1.998, 17.048], [3.992, 8.006, 17.098], [3.992, 4.003, 17.096], [-0.005, 8.008, 17.042], [-0.003, 4.003, 17.03], [4.001, 6.002, 19.055], [4.003, 2.0, 19.056], [-0.009, 6.002, 19.036], [-0.01, 2.0, 19.036], [1.987, 8.021, 19.058], [1.988, 3.987, 19.057], [6.014, 8.025, 19.055], [6.012, 3.984, 19.053], [1.997, 6.004, 21.033], [1.999, 1.998, 21.067], [6.006, 6.003, 21.004], [6.005, 1.998, 21.022], [-0.012, 8.01, 21.044], [-0.012, 4.0, 21.048], [4.009, 8.01, 21.047], [4.01, 3.999, 21.048]]}}], "notes_on_the_results": {"notes": ["in cells 1, 2 and 3 the two interfaces together are rich in the semiconductor's anions, as the search could choose among a face's endings and add atoms; a real contact with fewer to draw on could have another barrier", "at hole barriers under 0.21 eV the Fermi level is inside r²SCAN's own valence band, whose holes may hold the barrier up", "the search could add or remove atoms at the chemical potentials given, as if from a reservoir, and the interface energy includes what that gained; had the two crystals been their only source, with pure elements left over, the same cells would give 1.30 J/m², or less if those elements reacted in turn", "the calculated gap is 0.2 to 0.4 eV narrower than the measured one"]}, "run_times": ["structure search with the learned potential PET-MAD, 6 runs (88 to 158 atoms): 511 to 1,035 s each on 16 vCPUs (AMD EPYC).", "r²SCAN relaxation in our DFT code, 3 runs (122 to 158 atoms): 93 to 199 s each on 16 vCPUs (AMD EPYC).", "r²SCAN single point in our DFT code (122 atoms): 1,156 s on 16 vCPUs (Intel Xeon).", "r²SCAN single point in our DFT code (158 atoms): 218 s on 60 vCPUs (AMD EPYC).", "r²SCAN single point in our DFT code (123 atoms): 633 s on 16 vCPUs (Intel Xeon)."]}